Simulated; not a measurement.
{"material": "amorphous SiO₂/largely crystalline HfO₂ with an oxide layer of 50% Ag and 50% Y, at 10.9×10¹⁴ cations/cm²", "family": "thinner and thicker dipole layers between amorphous silica and largely crystalline hafnia", "design": {"dopant": "Ag", "codopant": "Y", "share": 50, "cations": 12}, "added_cations_1e14_per_cm2": {"Ag": 5.44, "Y": 5.44}, "method": "Learned potentials made this structure. NEP89 quenched the two films, and PET-MAD relaxed them, and then, with every mass set to 25 u, melted the middle of the stack at 5000 K, held it at 3200 K for 4.5 ps, cooled it to 1400 K in 9 ps and then to 100 K, and relaxed it. r²SCAN at 500 eV (PAW, Γ point, dipole correction) then relaxed it for up to 12 steps, towards 0.12 eV/Å. Atoms tagged 0 stayed where the potentials put them, and those tagged 2 moved as one body. The undoped stacks' and crystalline oxides' values were calculated beforehand in the DFT code, with the same PAW files. A threshold shift is the vacuum step of a blank, which is the same stack with a layer of HfO₂, less this stack's. The blank's layer has as many cations as this one. What HSE06 adds to the blank is taken from a blank with eight. No cell was tested for whether bonds still join the silica to the hafnia.", "check_against_measurements": "At this dose the method failed its check. With La, Al and Y, mean shifts from the blank were 0.37 V off, where predicting no shift gives 0.29, though the three came out in the measured order. From the stack with no layer, which wasn't the check's zero, they were 0.20 V off. The measured values were interpolated or scaled from other doses, and the other elements and quantities are unchecked at this one. No measured shift was compared for Ag. Measured with Y alone, in other stacks: −0.14 V for 0.1 nm of its oxide, and −0.22 V for 0.7 nm (Zheng et al., IEEE Transactions on Electron Devices, 2022).", "limits": "There is no silicon channel, gate metal or fixed charge, and the layer was put at the interface by hand. The potentials have no explicit long-range electrostatics. PET-MAD's energies favour large dipoles more than r²SCAN's do, so it probably exaggerates differences between layers. The slab's free faces can set its gap. The melt's height is fixed by an assumed volume for each oxide, which the added thickness mostly repeats.", "note": "This is one small glass. Its step scatters from glass to glass by 0.6 to 1.2 V, depending on the layer, so only the mean of many is a prediction. A state's shares are as the DFT code divides it among the atoms, and another division would give other shares.", "zero_of_the_shifts": "The blank only adds HfO₂ to HfO₂, which should shift nothing, yet its vacuum step lies 0.41 ± 0.05 V from that of the stack with no layer, for an unknown cause. So the zero of these shifts is unsure by about that much, and those from the blank were mostly more negative than the measured ones.", "threshold_shift_of_all_cells_V": {"mean": -1.019, "standard_error": 0.088, "cells": 117, "mean_from_the_stack_with_no_layer": -0.579}, "r2SCAN": {"vacuum_step_hafnia_less_silica_eV": -0.218, "slab_gap_eV": 2.184, "highest_filled_state_shares": {"O": 0.44, "Si": 0.02, "Hf": 0.01, "Ag": 0.53, "Y": 0.0}, "lowest_empty_state_shares": {"O": 0.41, "Si": 0.03, "Hf": 0.02, "Ag": 0.52, "Y": 0.02}, "threshold_shift_V": -2.033, "largest_force_left_eV_per_angstrom": 0.076, "dopants": {"Ag": {"effective_coordination_number": 2.76, "oxygen_bond_angstrom": 2.231, "share_of_its_oxygens_on_Si": 0.69, "share_of_its_oxygens_on_Hf": 0.23}, "Y": {"effective_coordination_number": 5.1, "oxygen_bond_angstrom": 2.255, "share_of_its_oxygens_on_Si": 0.25, "share_of_its_oxygens_on_Hf": 0.71}}, "Si_O_Si_bridges": 43, "oxygens_on_one_Si": 10, "O_O_bonds": 0}, "structure_from_the_learned_potentials": {"cell_angstrom": [10.5, 10.5, 30.0], "elements": "O O O O O Si Si Si Si O Si Si O O O O O O O O Si Si O O Si Si O O O O Si O O Si Si O O Si O O Si Si Si Si O Si O O O O O O Si Si O O O Si O O O O O Si O O O O O Si O O Hf O Hf Hf Hf Hf O O O O O O O O O O O Hf O O O O O O O O O O O O O O Hf Hf Hf O O O O O Hf Hf Hf O O O O O Hf Hf Hf Hf Hf Hf O Hf O Hf Hf O O O O O Hf Hf O O Hf O O O O Ag Y O Ag Y O O O O Y Y O Y Ag O Ag Ag Y O O O Ag O", "tags": "011010011110010011100101011000111100001111111011100001110000000000111001221111211121211221222121121212211212212121211212122122221122111121222112111111111111111111111111", "positions_angstrom": [[1.5, 6.109, 8.572], [10.059, 2.957, 11.396], [10.125, 0.39, 12.247], [9.453, 1.032, 5.245], [0.128, 8.303, 12.678], [4.208, 8.184, 6.25], [9.647, 2.476, 6.04], [3.413, 6.132, 11.475], [0.576, 9.853, 13.03], [4.264, 10.283, 11.073], [8.195, 4.66, 9.374], [3.072, 6.487, 8.439], [7.533, 4.379, 7.941], [1.985, 6.736, 11.9], [8.498, 3.562, 5.627], [2.8, 2.696, 7.564], [2.331, 1.268, 9.966], [10.264, 3.455, 13.91], [3.381, 4.506, 11.484], [9.347, 2.106, 7.603], [7.524, 4.675, 6.355], [0.376, 6.98, 11.765], [7.769, 8.031, 7.684], [3.303, 1.972, 12.335], [6.704, 9.218, 7.714], [10.468, 6.429, 8.83], [10.289, 5.568, 12.334], [3.265, 4.152, 5.48], [8.193, 6.123, 5.97], [9.105, 8.671, 5.444], [9.574, 4.057, 12.578], [5.404, 1.055, 15.303], [9.296, 0.759, 9.773], [6.918, 2.321, 11.018], [9.963, 10.041, 5.756], [0.976, 9.902, 5.237], [5.645, 8.907, 6.529], [2.952, 1.328, 8.429], [6.47, 1.002, 10.203], [3.453, 9.724, 15.079], [4.214, 3.349, 12.28], [2.918, 0.682, 11.398], [9.413, 1.448, 11.276], [4.718, 10.197, 15.968], [7.706, 5.924, 10.186], [2.338, 2.895, 6.008], [7.959, 1.613, 12.035], [3.668, 6.66, 9.937], [5.574, 3.061, 11.472], [3.351, 7.867, 7.603], [0.69, 3.065, 5.875], [9.98, 10.101, 7.379], [4.397, 5.188, 6.118], [5.283, 0.036, 9.835], [5.898, 9.18, 9.158], [4.54, 3.774, 13.779], [5.934, 4.643, 5.915], [2.359, 10.478, 5.852], [3.961, 5.355, 7.686], [3.424, 9.337, 5.43], [2.252, 0.192, 7.484], [2.692, 1.472, 5.258], [4.458, 0.77, 8.692], [8.807, 7.499, 6.577], [10.143, 7.243, 7.44], [4.354, 6.725, 5.503], [10.408, 7.269, 10.235], [7.804, 3.249, 10.063], [9.763, 4.986, 9.006], [9.003, 0.622, 8.16], [7.481, 0.161, 7.73], [2.026, 10.155, 12.271], [3.954, 4.987, 24.334], [5.104, 3.236, 24.759], [9.241, 9.842, 18.068], [2.715, 4.819, 20.64], [3.97, 7.064, 18.823], [6.666, 1.707, 16.805], [10.354, 3.246, 24.763], [7.589, 8.524, 18.405], [2.376, 8.373, 19.309], [10.352, 5.418, 18.707], [2.662, 3.244, 24.71], [2.232, 2.418, 18.91], [5.425, 4.987, 22.945], [7.58, 3.225, 16.147], [4.215, 6.127, 20.683], [5.424, 8.489, 22.943], [10.351, 10.245, 24.758], [7.631, 1.471, 20.565], [7.909, 10.243, 24.708], [7.951, 8.493, 22.751], [5.425, 1.49, 22.94], [6.471, 1.554, 18.849], [2.66, 10.24, 24.706], [10.097, 3.534, 16.815], [7.516, 6.356, 16.107], [2.704, 1.496, 22.75], [0.156, 8.48, 17.616], [2.702, 8.494, 22.746], [2.688, 4.49, 15.838], [5.102, 10.239, 24.755], [5.099, 6.737, 24.758], [7.845, 4.703, 19.421], [6.374, 7.554, 17.09], [1.29, 10.245, 23.232], [3.367, 9.354, 20.77], [7.953, 4.991, 22.753], [10.35, 6.742, 24.759], [8.466, 0.611, 16.711], [7.908, 6.746, 24.709], [8.857, 10.349, 19.935], [6.543, 3.24, 23.233], [6.039, 5.022, 20.283], [1.293, 3.246, 23.235], [3.959, 0.605, 20.314], [6.795, 6.74, 21.137], [7.954, 1.495, 22.752], [6.693, 10.238, 21.172], [7.912, 3.243, 24.71], [0.581, 7.218, 19.27], [3.952, 8.488, 24.331], [9.202, 8.492, 24.336], [0.77, 1.466, 20.063], [6.539, 6.739, 23.234], [9.206, 4.992, 24.337], [2.658, 6.744, 24.701], [3.958, 1.489, 24.334], [1.24, 6.353, 21.064], [4.258, 1.957, 18.94], [6.541, 10.241, 23.233], [0.174, 8.494, 22.946], [1.191, 3.408, 21.086], [6.702, 3.21, 21.166], [9.442, 2.423, 20.267], [0.405, 0.56, 18.276], [9.206, 1.494, 24.337], [7.586, 8.5, 20.502], [0.176, 1.498, 22.947], [2.703, 4.989, 22.748], [1.288, 6.743, 23.23], [4.324, 7.431, 16.891], [9.423, 7.666, 20.211], [0.174, 4.993, 22.944], [6.034, 9.304, 16.153], [1.494, 4.981, 14.117], [10.007, 1.96, 15.432], [4.362, 3.691, 19.997], [5.922, 6.875, 9.671], [1.484, 4.004, 17.517], [3.93, 0.234, 17.33], [1.663, 1.776, 16.005], [4.563, 6.723, 12.422], [8.008, 4.279, 12.743], [8.514, 4.848, 17.383], [1.773, 10.154, 16.596], [2.415, 5.671, 18.778], [9.563, 4.662, 20.757], [6.654, 4.719, 14.648], [4.934, 8.536, 19.805], [6.598, 5.871, 12.228], [3.935, 8.384, 13.548], [3.626, 2.555, 15.375], [4.862, 2.807, 17.17], [5.808, 6.094, 18.517], [0.53, 10.171, 14.61], [4.111, 6.07, 15.094], [1.418, 10.347, 21.065]]}, "structure_after_r2SCAN": {"cell_angstrom": [10.5, 10.5, 30.0], "elements": "O O O O O Si Si Si Si O Si Si O O O O O O O O Si Si O O Si Si O O O O Si O O Si Si O O Si O O Si Si Si Si O Si O O O O O O Si Si O O O Si O O O O O Si O O O O O Si O O Hf O Hf Hf Hf Hf O O O O O O O O O O O Hf O O O O O O O O O O O O O O Hf Hf Hf O O O O O Hf Hf Hf O O O O O Hf Hf Hf Hf Hf Hf O Hf O Hf Hf O O O O O Hf Hf O O Hf O O O O Ag Y O Ag Y O O O O Y Y O Y Ag O Ag Ag Y O O O Ag O", "tags": "011010011110010011100101011000111100001111111011100001110000000000111001221111211121211221222121121212211212212121211212122122221122111121222112111111111111111111111111", "positions_angstrom": [[1.5, 6.109, 8.572], [10.133, 2.868, 11.386], [10.101, 0.312, 12.286], [9.453, 1.032, 5.245], [0.179, 8.241, 12.673], [4.208, 8.184, 6.25], [9.647, 2.476, 6.04], [3.474, 6.107, 11.449], [0.618, 9.79, 13.018], [4.285, 10.274, 11.06], [8.23, 4.651, 9.359], [3.072, 6.487, 8.439], [7.533, 4.379, 7.941], [2.061, 6.742, 11.857], [8.498, 3.562, 5.627], [2.8, 2.696, 7.564], [2.34, 1.266, 9.965], [10.339, 3.365, 13.898], [3.419, 4.484, 11.486], [9.347, 2.106, 7.603], [7.524, 4.675, 6.355], [0.446, 6.924, 11.76], [7.769, 8.031, 7.684], [3.364, 1.953, 12.322], [6.704, 9.218, 7.714], [10.467, 6.417, 8.829], [10.426, 5.486, 12.331], [3.265, 4.152, 5.48], [8.193, 6.123, 5.97], [9.105, 8.671, 5.444], [9.678, 3.982, 12.566], [5.556, 0.876, 15.214], [9.319, 0.717, 9.77], [6.961, 2.308, 10.978], [9.963, 10.041, 5.756], [0.976, 9.902, 5.237], [5.645, 8.907, 6.529], [2.952, 1.328, 8.429], [6.497, 0.987, 10.171], [3.624, 9.542, 15.073], [4.277, 3.328, 12.255], [2.945, 0.67, 11.387], [9.443, 1.384, 11.284], [4.899, 10.038, 15.946], [7.784, 5.946, 10.148], [2.338, 2.895, 6.008], [7.98, 1.588, 12.007], [3.716, 6.637, 9.911], [5.615, 3.06, 11.405], [3.351, 7.867, 7.603], [0.69, 3.065, 5.875], [9.98, 10.101, 7.379], [4.397, 5.188, 6.118], [5.298, 0.029, 9.824], [5.896, 9.164, 9.151], [4.659, 3.71, 13.752], [5.934, 4.643, 5.915], [2.359, 10.478, 5.852], [3.961, 5.355, 7.686], [3.424, 9.337, 5.43], [2.252, 0.192, 7.484], [2.692, 1.472, 5.258], [4.458, 0.77, 8.692], [8.807, 7.499, 6.577], [10.143, 7.243, 7.44], [4.354, 6.725, 5.503], [10.425, 7.228, 10.246], [7.858, 3.232, 10.033], [9.794, 4.954, 8.968], [9.003, 0.622, 8.16], [7.481, 0.161, 7.73], [2.032, 10.153, 12.236], [4.217, 4.778, 24.255], [5.367, 3.027, 24.68], [9.461, 9.657, 17.997], [2.959, 4.624, 20.566], [4.192, 6.856, 18.738], [6.867, 1.493, 16.714], [10.617, 3.037, 24.684], [7.859, 8.298, 18.341], [2.609, 8.164, 19.246], [10.57, 5.222, 18.622], [2.925, 3.035, 24.63], [2.471, 2.21, 18.856], [5.687, 4.779, 22.866], [7.773, 3.016, 16.061], [4.45, 5.94, 20.608], [5.686, 8.28, 22.863], [10.613, 10.036, 24.679], [7.866, 1.272, 20.487], [8.172, 10.034, 24.629], [8.214, 8.284, 22.672], [5.688, 1.282, 22.861], [6.704, 1.377, 18.76], [2.922, 10.032, 24.626], [10.266, 3.318, 16.798], [7.746, 6.203, 16.033], [2.966, 1.287, 22.671], [0.393, 8.308, 17.552], [2.964, 8.286, 22.667], [2.813, 4.32, 15.778], [5.364, 10.031, 24.676], [5.362, 6.529, 24.678], [8.085, 4.503, 19.36], [6.61, 7.383, 17.043], [1.552, 10.037, 23.153], [3.627, 9.143, 20.689], [8.215, 4.783, 22.674], [10.613, 6.533, 24.68], [8.683, 0.425, 16.64], [8.17, 6.537, 24.629], [9.079, 10.135, 19.862], [6.806, 3.031, 23.154], [6.28, 4.829, 20.213], [1.556, 3.037, 23.155], [4.219, 0.388, 20.216], [7.044, 6.542, 21.054], [8.217, 1.286, 22.673], [6.938, 10.033, 21.092], [8.174, 3.034, 24.631], [0.821, 7.015, 19.188], [4.215, 8.28, 24.252], [9.465, 8.284, 24.257], [1.016, 1.273, 20.018], [6.802, 6.531, 23.155], [9.468, 4.783, 24.258], [2.921, 6.536, 24.622], [4.22, 1.28, 24.255], [1.48, 6.141, 20.98], [4.495, 1.776, 18.88], [6.803, 10.032, 23.154], [0.436, 8.286, 22.867], [1.434, 3.207, 21.008], [6.946, 3.006, 21.086], [9.682, 2.215, 20.194], [0.612, 0.39, 18.226], [9.469, 1.286, 24.258], [7.86, 8.301, 20.447], [0.438, 1.29, 22.867], [2.966, 4.781, 22.669], [1.55, 6.535, 23.151], [4.551, 7.277, 16.814], [9.69, 7.455, 20.158], [0.436, 4.785, 22.865], [6.245, 9.206, 16.209], [1.576, 4.913, 14.146], [10.167, 1.788, 15.378], [4.609, 3.501, 19.935], [5.946, 6.805, 9.732], [1.665, 3.777, 17.475], [4.099, 0.095, 17.286], [1.851, 1.635, 15.954], [4.676, 6.687, 12.326], [8.116, 4.245, 12.665], [8.704, 4.66, 17.322], [1.951, 10.012, 16.584], [2.646, 5.458, 18.697], [9.814, 4.466, 20.688], [6.776, 4.562, 14.646], [5.168, 8.334, 19.688], [6.713, 5.836, 12.278], [4.125, 8.216, 13.6], [3.803, 2.391, 15.32], [5.062, 2.624, 17.094], [6.047, 5.896, 18.426], [0.64, 10.08, 14.599], [4.27, 5.888, 15.117], [1.673, 10.14, 20.984]]}, "run_times": ["melt and quench of 2 cells with the learned potential PET-MAD, 64 runs (168 atoms): 2,908 to 5,626 s each on 4 vCPUs (AMD EPYC, Intel Xeon).", "r²SCAN relaxation, 120 runs (168 atoms): 112 to 866 s each on 16 vCPUs (AMD EPYC, Intel Xeon).", "HSE06 single point, 4 runs (168 atoms): 666 to 1,757 s each on 16 vCPUs (AMD EPYC, Intel Xeon)."]}